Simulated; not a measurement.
{"material": "amorphous SiO₂/largely crystalline HfO₂ with an oxide layer of Be, at 10.9×10¹⁴ cations/cm²", "family": "thinner and thicker dipole layers between amorphous silica and largely crystalline hafnia", "design": {"dopant": "Be", "codopant": null, "share": 50, "cations": 12}, "added_cations_1e14_per_cm2": {"Be": 10.88}, "method": "Learned potentials made this structure. NEP89 quenched the two films, and PET-MAD relaxed them, and then, with every mass set to 25 u, melted the middle of the stack at 5000 K, held it at 3200 K for 4.5 ps, cooled it to 1400 K in 9 ps and then to 100 K, and relaxed it. r²SCAN at 500 eV (PAW, Γ point, dipole correction) then relaxed it for up to 12 steps, towards 0.12 eV/Å. Atoms tagged 0 stayed where the potentials put them, and those tagged 2 moved as one body. The undoped stacks' and crystalline oxides' values were calculated beforehand in the DFT code, with the same PAW files. A threshold shift is the vacuum step of a blank, which is the same stack with a layer of HfO₂, less this stack's. The blank's layer has as many cations as this one. What HSE06 adds to the blank is taken from a blank with eight. No cell was tested for whether bonds still join the silica to the hafnia.", "check_against_measurements": "At this dose the method failed its check. With La, Al and Y, mean shifts from the blank were 0.37 V off, where predicting no shift gives 0.29, though the three came out in the measured order. From the stack with no layer, which wasn't the check's zero, they were 0.20 V off. The measured values were interpolated or scaled from other doses, and the other elements and quantities are unchecked at this one. No measured shift was compared for Be.", "limits": "There is no silicon channel, gate metal or fixed charge, and the layer was put at the interface by hand. The potentials have no explicit long-range electrostatics. PET-MAD's energies favour large dipoles more than r²SCAN's do, so it probably exaggerates differences between layers. The slab's free faces can set its gap. The melt's height is fixed by an assumed volume for each oxide, which the added thickness mostly repeats.", "note": "This is one small glass. Its step scatters from glass to glass by 0.6 to 1.2 V, depending on the layer, so only the mean of many is a prediction. A state's shares are as the DFT code divides it among the atoms, and another division would give other shares.", "zero_of_the_shifts": "The blank only adds HfO₂ to HfO₂, which should shift nothing, yet its vacuum step lies 0.41 ± 0.05 V from that of the stack with no layer, for an unknown cause. So the zero of these shifts is unsure by about that much, and those from the blank were mostly more negative than the measured ones. This layer's mean shift is negative from the blank and positive from the stack with no layer, so the calculation doesn't show which way it moves a threshold.", "threshold_shift_of_all_cells_V": {"mean": -0.054, "standard_error": 0.084, "cells": 128, "mean_from_the_stack_with_no_layer": 0.356}, "r2SCAN": {"vacuum_step_hafnia_less_silica_eV": -2.171, "slab_gap_eV": 3.73, "highest_filled_state_shares": {"Si": 0.01, "O": 0.92, "Hf": 0.04, "Be": 0.04}, "lowest_empty_state_shares": {"Si": 0.0, "O": 0.4, "Hf": 0.6, "Be": 0.0}, "threshold_shift_V": 0.655, "largest_force_left_eV_per_angstrom": 0.096, "dopants": {"Be": {"effective_coordination_number": 3.14, "oxygen_bond_angstrom": 1.584, "share_of_its_oxygens_on_Si": 0.48, "share_of_its_oxygens_on_Hf": 0.68}}, "Si_O_Si_bridges": 38, "oxygens_on_one_Si": 20, "O_O_bonds": 0}, "structure_from_the_learned_potentials": {"cell_angstrom": [10.5, 10.5, 28.0], "elements": "Si Si O O O Si O Si Si O O Si O O Si O O O O O O Si O O Si Si Si Si O O O Si O O O O Si O Si O O O O O Si O O O Si O O Si O Si O O Si O O O Si O Si O O O O O Si O Si O Hf O Hf O O O O O O O O O Hf Hf Hf Hf O O O O O O O Hf Hf Hf O O O O O Hf Hf O O O O Hf O Hf O O O Hf O Hf Hf O Hf O O Hf O O O O Hf Hf Hf O Hf O O O O O Hf O Hf O O O O Be O Be Be O Be Be Be O Be O O Be Be O O O Be Be Be O O O", "tags": "110100111011100001001011010000100110001000000011011111000101111100111011111111111121212121222112112221222221222212122122121212212121112121111222111111111111111111111111", "positions_angstrom": [[0.994, 5.01, 11.002], [5.694, 7.521, 9.391], [6.332, 1.3, 5.108], [7.295, 5.343, 10.942], [5.314, 8.679, 8.315], [4.929, 1.329, 5.962], [4.699, 1.195, 12.152], [8.519, 4.465, 10.367], [0.78, 10.186, 11.596], [9.841, 3.925, 6.835], [8.551, 3.07, 11.219], [8.528, 0.062, 12.733], [1.042, 3.412, 11.346], [1.359, 10.039, 5.354], [8.41, 9.022, 7.302], [3.289, 8.158, 5.535], [5.456, 6.79, 6.331], [9.95, 5.276, 10.479], [3.045, 9.826, 7.547], [9.927, 9.384, 6.873], [4.503, 6.52, 9.958], [8.284, 3.799, 7.297], [2.79, 1.927, 10.177], [9.805, 7.402, 13.425], [10.483, 0.13, 6.0], [0.322, 7.168, 14.654], [7.74, 1.018, 5.882], [6.879, 6.454, 7.026], [4.402, 2.863, 6.042], [0.426, 1.409, 6.87], [0.468, 0.841, 10.472], [3.821, 6.833, 6.314], [3.861, 0.31, 5.271], [8.118, 1.537, 13.323], [9.191, 0.534, 15.754], [8.003, 7.577, 6.697], [0.567, 2.962, 7.261], [3.082, 6.84, 7.792], [1.186, 2.271, 10.209], [7.867, 2.301, 6.869], [8.279, 9.181, 8.894], [9.19, 0.723, 5.128], [6.716, 6.516, 8.645], [3.444, 5.372, 5.687], [4.472, 10.071, 8.321], [1.948, 3.514, 6.687], [9.707, 3.25, 15.64], [4.252, 10.367, 9.898], [2.856, 9.693, 5.917], [1.43, 5.877, 12.262], [1.001, 1.559, 14.717], [3.363, 5.759, 8.988], [6.349, 8.379, 10.579], [10.307, 1.713, 15.718], [8.104, 3.951, 8.888], [0.556, 2.949, 8.879], [3.469, 4.04, 6.637], [10.164, 10.455, 12.767], [7.447, 10.14, 6.664], [7.725, 9.391, 13.494], [8.076, 3.081, 12.772], [0.67, 8.645, 11.232], [3.9, 3.3, 15.612], [3.73, 2.006, 14.613], [3.98, 4.497, 8.142], [5.157, 0.792, 7.495], [2.04, 5.373, 9.779], [8.019, 10.468, 11.153], [3.525, 0.764, 11.028], [7.414, 4.981, 6.601], [7.873, 9.009, 10.463], [8.629, 7.945, 11.421], [7.658, 6.499, 18.643], [9.469, 5.443, 18.916], [7.679, 1.182, 18.841], [5.705, 0.194, 18.762], [6.082, 0.242, 15.63], [4.209, 2.63, 17.135], [3.989, 8.495, 17.431], [5.341, 4.036, 15.485], [7.672, 10.206, 17.397], [9.161, 2.691, 19.259], [2.38, 9.611, 22.884], [5.925, 7.892, 19.2], [2.378, 2.927, 21.358], [6.106, 3.803, 17.307], [5.878, 8.176, 21.364], [9.451, 9.12, 17.344], [4.128, 6.773, 20.878], [8.914, 4.226, 13.49], [9.38, 9.608, 22.888], [7.628, 9.295, 21.071], [2.378, 1.551, 22.83], [9.451, 7.877, 18.998], [0.921, 9.587, 17.695], [4.13, 0.262, 22.455], [4.848, 0.185, 14.147], [9.468, 3.789, 17.656], [2.379, 6.802, 22.833], [0.629, 9.295, 21.068], [0.631, 6.774, 20.877], [7.518, 7.781, 17.151], [0.628, 4.045, 21.065], [5.878, 2.928, 21.358], [7.63, 0.261, 22.456], [2.376, 4.36, 22.885], [7.627, 6.775, 20.877], [2.472, 5.302, 19.359], [4.127, 1.524, 20.874], [7.629, 5.511, 22.457], [0.631, 1.523, 20.872], [9.379, 2.927, 21.358], [1.926, 7.574, 14.203], [5.88, 4.356, 22.887], [9.444, 0.114, 18.997], [4.128, 5.511, 22.459], [7.63, 1.523, 20.874], [5.93, 9.079, 17.551], [0.629, 5.511, 22.456], [9.379, 6.798, 22.831], [0.835, 0.81, 18.843], [4.129, 4.045, 21.07], [2.276, 7.985, 19.269], [9.379, 8.177, 21.362], [2.98, 10.219, 14.871], [4.132, 9.298, 21.067], [9.379, 1.547, 22.827], [5.941, 2.746, 19.19], [2.38, 8.178, 21.361], [4.166, 1.525, 18.818], [0.63, 0.262, 22.454], [6.445, 3.417, 12.838], [3.85, 6.697, 18.603], [2.315, 2.624, 19.199], [5.878, 9.605, 22.892], [4.113, 6.385, 12.949], [9.379, 4.358, 22.885], [2.808, 0.098, 18.712], [5.699, 5.28, 12.078], [7.789, 4.906, 17.25], [0.787, 6.443, 18.739], [5.88, 1.545, 22.825], [7.629, 4.045, 21.068], [5.876, 6.796, 22.833], [6.582, 6.948, 13.18], [9.901, 4.413, 14.595], [4.514, 8.711, 13.966], [2.973, 8.731, 14.438], [10.091, 7.811, 11.934], [0.334, 1.903, 17.288], [1.995, 4.028, 18.642], [2.385, 1.116, 14.72], [7.601, 0.742, 16.13], [4.478, 3.889, 11.468], [5.173, 2.745, 12.108], [10.269, 7.944, 15.964], [2.399, 0.005, 11.959], [5.16, 7.425, 13.456], [2.488, 9.139, 18.096], [2.197, 6.503, 17.177], [7.543, 2.239, 17.087], [0.383, 5.569, 15.13], [7.887, 7.867, 13.004], [2.566, 6.496, 13.041], [1.662, 5.235, 16.268], [2.654, 4.245, 15.641], [0.885, 4.504, 17.644], [5.497, 5.512, 18.255]]}, "structure_after_r2SCAN": {"cell_angstrom": [10.5, 10.5, 28.0], "elements": "Si Si O O O Si O Si Si O O Si O O Si O O O O O O Si O O Si Si Si Si O O O Si O O O O Si O Si O O O O O Si O O O Si O O Si O Si O O Si O O O Si O Si O O O O O Si O Si O Hf O Hf O O O O O O O O O Hf Hf Hf Hf O O O O O O O Hf Hf Hf O O O O O Hf Hf O O O O Hf O Hf O O O Hf O Hf Hf O Hf O O Hf O O O O Hf Hf Hf O Hf O O O O O Hf O Hf O O O O Be O Be Be O Be Be Be O Be O O Be Be O O O Be Be Be O O O", "tags": "110100111011100001001011010000100110001000000011011111000101111100111011111111111121212121222112112221222221222212122122121212212121112121111222111111111111111111111111", "positions_angstrom": [[0.986, 5.038, 10.997], [5.701, 7.527, 9.388], [6.332, 1.3, 5.108], [7.278, 5.359, 10.935], [5.314, 8.679, 8.315], [4.929, 1.329, 5.962], [4.688, 1.248, 12.129], [8.508, 4.486, 10.359], [0.771, 10.229, 11.609], [9.841, 3.925, 6.835], [8.548, 3.1, 11.224], [8.51, 0.113, 12.726], [1.052, 3.44, 11.344], [1.359, 10.039, 5.354], [8.41, 9.022, 7.302], [3.289, 8.158, 5.535], [5.456, 6.79, 6.331], [9.941, 5.29, 10.469], [3.045, 9.826, 7.547], [9.927, 9.384, 6.873], [4.515, 6.52, 9.96], [8.284, 3.799, 7.297], [2.784, 1.945, 10.149], [9.786, 7.482, 13.455], [10.483, 0.13, 6.0], [0.307, 7.242, 14.669], [7.74, 1.018, 5.882], [6.879, 6.454, 7.026], [4.402, 2.863, 6.042], [0.426, 1.409, 6.87], [0.454, 0.874, 10.487], [3.821, 6.833, 6.314], [3.861, 0.31, 5.271], [8.103, 1.591, 13.318], [9.159, 0.633, 15.748], [8.003, 7.577, 6.697], [0.567, 2.962, 7.261], [3.082, 6.84, 7.792], [1.183, 2.294, 10.209], [7.867, 2.301, 6.869], [8.279, 9.181, 8.894], [9.19, 0.723, 5.128], [6.716, 6.516, 8.645], [3.444, 5.372, 5.687], [4.472, 10.071, 8.321], [1.948, 3.514, 6.687], [9.668, 3.348, 15.614], [4.241, 10.371, 9.901], [2.856, 9.693, 5.917], [1.398, 5.916, 12.26], [0.975, 1.659, 14.703], [3.366, 5.763, 8.986], [6.346, 8.394, 10.575], [10.275, 1.815, 15.696], [8.104, 3.951, 8.888], [0.556, 2.949, 8.879], [3.469, 4.04, 6.637], [10.148, 10.507, 12.776], [7.447, 10.14, 6.664], [7.702, 9.451, 13.497], [8.042, 3.132, 12.762], [0.67, 8.684, 11.27], [3.856, 3.379, 15.559], [3.699, 2.078, 14.571], [3.98, 4.497, 8.142], [5.157, 0.792, 7.495], [2.034, 5.4, 9.779], [8.006, 10.498, 11.148], [3.516, 0.794, 11.012], [7.414, 4.981, 6.601], [7.865, 9.034, 10.459], [8.622, 7.986, 11.434], [7.615, 6.633, 18.596], [9.438, 5.57, 18.867], [7.628, 1.293, 18.805], [5.649, 0.307, 18.715], [6.036, 0.342, 15.603], [4.156, 2.723, 17.087], [3.933, 8.632, 17.406], [5.3, 4.119, 15.437], [7.624, 10.314, 17.38], [9.105, 2.817, 19.222], [2.331, 9.73, 22.845], [5.891, 8.009, 19.154], [2.328, 3.046, 21.319], [6.052, 3.918, 17.267], [5.828, 8.295, 21.325], [9.415, 9.252, 17.299], [4.079, 6.892, 20.839], [8.857, 4.299, 13.48], [9.33, 9.727, 22.85], [7.578, 9.414, 21.032], [2.328, 1.67, 22.792], [9.388, 8.006, 18.966], [0.877, 9.71, 17.67], [4.081, 0.381, 22.417], [4.814, 0.244, 14.113], [9.43, 3.909, 17.623], [2.329, 6.921, 22.795], [0.579, 9.414, 21.029], [0.582, 6.893, 20.838], [7.466, 7.888, 17.094], [0.579, 4.164, 21.027], [5.829, 3.047, 21.32], [7.58, 0.38, 22.418], [2.327, 4.479, 22.846], [7.577, 6.894, 20.839], [2.412, 5.438, 19.351], [4.078, 1.643, 20.836], [7.579, 5.63, 22.418], [0.581, 1.642, 20.834], [9.329, 3.046, 21.319], [1.905, 7.636, 14.208], [5.83, 4.475, 22.848], [9.4, 0.237, 18.969], [4.079, 5.63, 22.42], [7.58, 1.642, 20.835], [5.879, 9.196, 17.486], [0.58, 5.63, 22.417], [9.33, 6.917, 22.792], [0.787, 0.928, 18.819], [4.079, 4.164, 21.031], [2.222, 8.113, 19.231], [9.329, 8.296, 21.323], [2.937, 10.29, 14.84], [4.082, 9.417, 21.028], [9.329, 1.666, 22.788], [5.886, 2.864, 19.15], [2.33, 8.297, 21.322], [4.119, 1.635, 18.78], [0.58, 0.381, 22.415], [6.412, 3.456, 12.815], [3.801, 6.817, 18.566], [2.271, 2.758, 19.17], [5.828, 9.724, 22.854], [4.076, 6.441, 12.946], [9.33, 4.477, 22.846], [2.76, 0.214, 18.705], [5.662, 5.335, 12.049], [7.731, 5.012, 17.252], [0.74, 6.581, 18.683], [5.83, 1.664, 22.787], [7.58, 4.164, 21.029], [5.826, 6.916, 22.794], [6.552, 7.007, 13.17], [9.86, 4.502, 14.566], [4.503, 8.767, 13.981], [2.962, 8.792, 14.439], [10.079, 7.865, 11.965], [0.281, 2.018, 17.269], [1.955, 4.165, 18.622], [2.355, 1.187, 14.674], [7.556, 0.855, 16.119], [4.441, 3.944, 11.454], [5.146, 2.8, 12.08], [10.267, 7.989, 16.008], [2.39, 0.057, 11.962], [5.127, 7.471, 13.448], [2.447, 9.268, 18.077], [2.191, 6.59, 17.14], [7.486, 2.337, 17.044], [0.349, 5.64, 15.121], [7.844, 7.93, 12.998], [2.531, 6.545, 13.043], [1.636, 5.317, 16.238], [2.616, 4.331, 15.59], [0.85, 4.613, 17.618], [5.416, 5.614, 18.207]]}, "run_times": ["melt and quench of 2 cells with the learned potential PET-MAD, 64 runs (168 atoms): 2,757 to 4,748 s each on 4 vCPUs (AMD EPYC, Intel Xeon).", "r²SCAN relaxation, 128 runs (168 atoms): 110 to 756 s each on 16 vCPUs (AMD EPYC, Intel Xeon).", "HSE06 single point, 4 runs (168 atoms): 396 to 638 s each on 16 vCPUs (AMD EPYC, Intel Xeon)."]}